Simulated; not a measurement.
{"formula": "Sc2InGa", "space_group": "Pmma", "property": "orbital make-up of the electronic states", "method": {"name": "r²SCAN, with Löwdin's projections of the states", "program": "our DFT code", "known_error": "In our tests on 61 crystals, our DFT code and VASP agreed within 0.05 eV on a centre and 1 point on a share nine times in ten, but another choice of orbitals often changes a share by 10 to 60% of itself, and typically moves a centre by 0.1 eV, or by 0.3 for an early metal's d and 0.7 for a metal's p."}, "notes": ["Our DFT code projects the states on free atoms' orbitals, made orthogonal by Löwdin's method, and our own script averages over energy, so counts and shares are approximate.", "A shell's centre is the mean energy of the middle 80% of its filled states, over all its element's atoms, and its marks are the means around their 10% and 90% points. Its count includes its share of the bonds, so a formally empty shell has one too.", "Energies are from the Fermi level, and states are counted down to −17 eV. A shell may have gaps between its marks, so its centre is a mean and needn't be a level. Weight in a distant band can pull a mark far out, and the centre too.", "Densities of states are of both spins, and are converged to about 5%, except beside narrow peaks and in dips. Those at the Fermi level are averaged over about 0.1 eV, so beside a steep edge they take in its tail.", "The rest of the states lies in shells that aren't named, such as most elements' outer s, or in no orbital, as between the atoms. Most metals' empty p shells aren't projected on, so their neighbours' counts and shares take in part of that weight.", "The d shell of Sc is wide enough to take in part of the neighbours' states, so its weight in the filled states and at the Fermi level can be too high.", "These states are calculated without spin–orbit coupling, which would split In 5p."], "caution": "The crystal's structure or ground state is in some doubt; see the notes after the results.", "values": {"filled_shells": {"Sc 3d": {"electrons_per_atom": 1.9, "centre_eV": -1.83, "lower_mark_eV": -5.5, "upper_mark_eV": -0.3}, "In 5s": {"electrons_per_atom": 1.2, "centre_eV": -6.26, "lower_mark_eV": -8.3, "upper_mark_eV": -3.0}, "In 5p": {"electrons_per_atom": 2.4, "centre_eV": -2.91, "lower_mark_eV": -6.7, "upper_mark_eV": -1.0}, "Ga 4s": {"electrons_per_atom": 1.3, "centre_eV": -6.71, "lower_mark_eV": -8.4, "upper_mark_eV": -3.6}, "Ga 4p": {"electrons_per_atom": 2.4, "centre_eV": -2.64, "lower_mark_eV": -6.1, "upper_mark_eV": -0.9}}, "states_at_the_fermi_level_per_eV_per_atom": 0.41, "mean_states_per_eV_per_atom_in_ranges_from_the_fermi_level": {"−1.5 to 0 eV": 0.48, "−0.3 to 0 eV": 0.46, "0 to 0.3 eV": 0.56, "0 to 1.5 eV": 1.12}, "shares_at_the_fermi_level_percent": {"Sc 3d": 74, "Ga 4p": 8, "In 5p": 6, "Ga 4s": 2, "In 5s": 1, "the rest": 9}, "states_at_the_fermi_level_per_eV_per_atom_of_its_element": {"Sc 3d": 0.61, "In 5s": 0.015, "In 5p": 0.1, "Ga 4s": 0.032, "Ga 4p": 0.12}}, "structure": {"cell": {"a": 4.918, "b": 3.397, "c": 9.819}, "sites": [["Sc", "2e", 0.25, 0, 0.1208], ["Sc", "2e", 0.25, 0, 0.6497], ["In", "2f", 0.25, 0.5, 0.3874], ["Ga", "2f", 0.25, 0.5, 0.884]], "relaxed_in": "r²SCAN", "starting_structure": "a calculated one from the Alexandria database"}, "ground_state": {"method": "r²SCAN", "program": "our DFT code", "energy_above_hull_meV_per_atom": 66, "magnetic_order": "antiferromagnetic", "kind_of_order_is_decided_in_this_method": false}, "notes_on_the_results": {"notes": ["Within 1.5 eV of the Fermi level the density of states, per eV and atom and averaged over about 0.1 eV, is highest (1.51) at +0.60 eV. Within 1.5 eV of the Fermi level it is lowest (0.34) at −1.40 eV.", "The remaining notes are on the crystal's structure and ground state.", "The magnetic order is undecided, since the lowest states are too close to rank with confidence. Only some starts reach its moments, and DFT often gives such a metal moments that the real one lacks, so this one's may not be real."]}, "run_times": {"this_property": ["Our DFT code, r²SCAN single point with density of states (16 atoms, 168 k-points, 980-point k-mesh for the density of states, spin-polarised): 99 s on 16 vCPUs (Intel Xeon)."]}}